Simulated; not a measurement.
{"formula": "KMgPO4·6H2O", "space_group": "Pmn2_1", "property": "Bader charges", "method": {"name": "r²SCAN+rVV10, with Bader's analysis of the density", "program": "our DFT code", "known_error": "In our tests on over 100 crystals, our DFT code's and VASP's mean charges of an element differed by 0.01 e in the median, and by about 0.3 e at most, in perchlorates, where our DFT code's match a calculation with all the electrons."}, "notes": ["Sites are numbered by element in the order of the structure's list, and are given only where an element's atoms differ by 0.05 e or more.", "A Bader charge is not an oxidation state: in a salt it's usually smaller, and in an alloy it also counts how the atoms share the space.", "Our own script averages the atoms' charges, and gives any maximum of the density on a bond between two like atoms of a non-metal or metalloid to those atoms.", "The remaining notes are on the crystal's structure and ground state.", "The gap in r²SCAN+rVV10 is typically 20 to 30% too narrow, by our tests."], "structure": {"cell": {"a": 6.814, "b": 6.1, "c": 11.001}, "sites": [["K", "2a", 0, 0.1338, 0.0066], ["Mg", "2a", 0, 0.1191, 0.3537], ["H", "2a", 0, 0.6682, 0.3883], ["H", "2a", 0, 0.7698, 0.5212], ["H", "4b", 0.1181, 0.5018, 0.2352], ["H", "4b", 0.204, 0.2864, 0.5458], ["H", "4b", 0.1757, 0.6782, 0.9251], ["H", "4b", 0.1783, 0.8824, 0.7085], ["H", "4b", 0.2497, 0.1297, 0.7192], ["P", "2a", 0, 0.5002, 0.7277], ["O", "2a", 0, 0.4365, 0.275], ["O", "2a", 0, 0.5179, 0.8669], ["O", "2a", 0, 0.7316, 0.6693], ["O", "2a", 0, 0.8065, 0.4331], ["O", "4b", 0.186, 0.3791, 0.6841], ["O", "4b", 0.206, 0.0241, 0.2286], ["O", "4b", 0.2288, 0.2206, 0.4646]], "relaxed_in": "r²SCAN+rVV10", "starting_structure": "a measured one from the Crystallography Open Database"}, "values": {"mean_charges_e": {"K": 0.9, "Mg": 1.78, "H": 0.64, "P": 3.86, "O": -1.43}, "charges_of_unlike_sites_e": {"O1": -1.35, "O2": -1.55, "O3": -1.53, "O4": -1.33, "O5": -1.54, "O6": -1.36, "O7": -1.35}, "mean_basin_volumes_Å3": {"K": 22.7, "Mg": 4.7, "H": 1.5, "P": 2.8, "O": 17.7}}, "ground_state": {"method": "r²SCAN+rVV10", "program": "our DFT code", "energy_above_hull_meV_per_atom": 0, "magnetic_order": "none"}, "run_times": {"this_property": ["Our DFT code, r²SCAN+rVV10 single point with Bader charges (50 atoms, 90 k-points): 28 s on 16 vCPUs (AMD EPYC)."]}}